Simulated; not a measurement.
{"formula": "Co2AlGe", "space_group": "Fm-3m", "property": "magnetic ground state among collinear orders", "method": {"name": "r²SCAN", "program": "dft", "known_error": "On metals of V to Ni other than oxides and halides in our tests, it told rightly whether a magnet has a net moment or is an antiferromagnet in 82 of 96, made strong magnets' net moments 14% too large on average, and gave moments to 13 of 22 that have no magnetic order. Its competing phases and elements may have used one too. Put on one zero, their energies agreed within 0.13 meV per atom in nine of ten, but about one magnetic run in fifty ended in another state."}, "notes": ["The moments are spins alone, and a site's is that within a sphere whose radius is about 0.4 of its atom's shortest bond.", "The polarisation is averaged over about 0.1 eV.", "Moments that are too large can reverse the polarisation's sign, as they do in iron.", "r²SCAN puts the magnetic metals Cr, Fe and Co too low in energy beside many of their compounds, so one that has been made can seem unstable, most of all where that element is among its competing phases.", "In our tests r²SCAN made most magnetic metals' net moments too large, a few by over half. A weak moment can be several times too large, and even a large one may not be real."], "caution": "Some of these results are doubtful; see the notes after them.", "structure": {"cell": {"a": 5.687}, "sites": [["Co", "8c", 0.25, 0.25, 0.25], ["Al", "4a", 0, 0, 0], ["Ge", "4b", 0.5, 0.5, 0.5]], "relaxed_in": "r²SCAN", "starting_structure": "a calculated one from the Alexandria database"}, "values": {"magnetic_order": "ferromagnetic", "kind_of_order_is_decided_in_this_method": true, "net_moment_μB_per_formula_unit": 1.34, "magnetisation_T": 0.34, "site_moments_μB": {"Co": 0.8, "Al": -0.04}, "spin_polarisation_at_fermi_level_percent": 43, "list_of_orders": [{"order": "parallel spins", "energy_meV_per_magnetic_atom": 0}, {"order": "spins opposed in 1/6 of the Co–Co pairs at 2.84 Å", "energy_meV_per_magnetic_atom": 33}, {"order": "spins opposed in 1/3 of the Co–Co pairs at 2.84 Å", "energy_meV_per_magnetic_atom": 61}, {"order": "spins opposed in half of the Co–Co pairs at 2.84 Å", "energy_meV_per_magnetic_atom": 133}]}, "ground_state": {"method": "r²SCAN", "program": "dft", "energy_above_hull_meV_per_atom": 56}, "notes_on_the_results": {"notes": ["By their coarse meshes of k-points, the list's energies can be several meV off.", "This is the lowest state found from eight collinear starts. The list's distances and energies, per Co, are from rougher runs with fewer k-points, on the structure relaxed from parallel spins. With the two compared states relaxed and with the full k-points, the best other state of short period lies 54 meV per Co higher. An order that turns over less often, as with two layers up and two down, lies closer to parallel spins, at +32 meV per Co with the full k-points, but isn't counted as the best other state. The list leaves out further states, from +143 up."]}}